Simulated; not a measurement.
{"material": "amorphous Al₀.₈Pr₀.₂O₁.₅ on Si", "family": "amorphous insulators on silicon, germanium and other cubic channels", "design": {"channel": "Si", "host": "Al", "guest": "Pr", "share": 0.2, "nitrogen": 0}, "what": "one cell of amorphous Al₀.₈Pr₀.₂O₁.₅", "formula": "Al37Pr9O69", "method": "Quenched from the melt with the learned potential PET-MAD, which also gave the vibrations, and relaxed with its cell in r²SCAN (our DFT code). The gap with vibrations is from one snapshot, so its difference from the gap at rest is noisy. A gap is at Γ. It passes over one filled level for every 20 anions, and up to as many empty ones that are spread over fewer than ten atoms. Our DFT code is version 0.2.0, and VASP is version 6.6.1, in our patched build r10. PET-MAD gives forces in two ways, as the gradient of its energy and by a quicker direct prediction, which needn't agree with it. This cell was quenched with the gradient, and the glasses in the method's own check against measurements with the direct forces. The optical permittivity is from r²SCAN in VASP.", "check_against_measurements": {"summary": "This method failed its check, against internal photoemission from one group on 12 channels and photoemission from seven groups on silicon. Between channels, a change in the insulator's conduction edge over the channel's valence edge was 0.68 eV off (root mean square), where 0.5 was allowed and predicting no change gives 0.70. A change of insulator was 0.69 eV off for electrons, against 0.64, and 0.87 for holes, against 0.92. Without silica, both were about twice as far off as predicting no change. Against internal photoemission, the conduction edges of insulators other than silica lay 0.5 eV too low on silicon, on average, and 0.5 eV too high on germanium. Barriers for holes were 0.7 eV too high on average, and Al₂O₃'s and HfO₂'s on silicon 0.9 to 2.3 eV too high. Nine of the alloy channels weren't compared, SiGe among them. The channel's gap, which the barrier for electrons subtracts, is unchecked, as are the density, the permittivity and the bonds.", "properties": {}}, "known_limit": "Where our DFT code holds a lanthanide's 4f shell in the core, it uses pslibrary's PAW files with an added f projector. That projector was set by agreement with VASP, so a repeat in VASP isn't wholly independent.", "caveats": ["The learned potential treated Pr as La. DFT has Pr with its 4f shell in the core, so the edges leave out any 4f levels.", "By our own rule, a cell is partly crystallised if its cations' strongest Bragg peak is over half a perfect crystal's. Glassy ones have 0.15 to 0.4 of it, and some lie between.", "The hybrid's gaps of these glasses can miss those of real films by about 2 eV either way. Silica's is 9.9 eV against a measured 8.9 (Afanas'ev and Stesmans, 2000)."], "quench_ps": 14.1, "partly_crystallised": false, "density_g_cm3": 3.609, "optical_permittivity_zz": 2.868, "gap_ev": {"r2scan": 4.34, "hse06": 5.375, "dielectric_dependent_pbe0": 7.067, "dielectric_dependent_pbe0_with_vibrations": 6.876}, "cations": {"Al": {"anions_around": 4.135, "median_bond_angstrom": 1.773}, "Pr": {"anions_around": 7.0, "median_bond_angstrom": 2.489}}, "largest_force_left_ev_angstrom": 0.021, "structure_from_learned_potential": {"lattice_angstrom": [[11.62, 0.0, 0.0], [0.0, 11.62, 0.0], [0.0, 0.0, 11.62]], "sites_fractional": [["O", 0.9551, 0.1074, 0.5342], ["Al", 0.264, 0.2911, 0.5688], ["O", 0.3412, 0.8201, 0.8726], ["O", 0.7874, 0.5488, 0.9011], ["Al", 0.8149, 0.6992, 0.9472], ["O", 0.0099, 0.9312, 0.1813], ["Pr", 0.0092, 0.8727, 0.4063], ["Pr", 0.1701, 0.0886, 0.2089], ["Al", 0.2333, 0.2147, 0.9483], ["O", 0.43, 0.734, 0.4529], ["O", 0.6349, 0.63, 0.5156], ["Al", 0.0429, 0.7201, 0.9149], ["O", 0.7631, 0.0009, 0.1698], ["Al", 0.6063, 0.3169, 0.888], ["O", 0.9431, 0.7014, 0.0343], ["Pr", 0.723, 0.2282, 0.1912], ["Al", 0.3033, 0.7723, 0.52], ["Al", 0.7101, 0.5045, 0.0307], ["O", 0.7637, 0.3173, 0.8649], ["Al", 0.4574, 0.5433, 0.9528], ["O", 0.3034, 0.3374, 0.4276], ["O", 0.1814, 0.7459, 0.4382], ["O", 0.2152, 0.3313, 0.2051], ["O", 0.213, 0.3659, 0.9561], ["O", 0.7325, 0.824, 0.9119], ["Al", 0.669, 0.9504, 0.4239], ["O", 0.4489, 0.0948, 0.4793], ["O", 0.5052, 0.2596, 0.2961], ["Al", 0.5859, 0.7207, 0.0749], ["O", 0.7324, 0.0669, 0.8759], ["O", 0.9267, 0.968, 0.9807], ["Al", 0.1755, 0.3668, 0.3415], ["O", 0.8322, 0.5514, 0.4275], ["O", 0.0509, 0.7212, 0.2582], ["O", 0.4631, 0.0186, 0.7183], ["O", 0.8248, 0.4927, 0.6556], ["O", 0.2789, 0.939, 0.099], ["Al", 0.9125, 0.8087, 0.6896], ["Al", 0.4667, 0.9828, 0.5772], ["O", 0.29, 0.6516, 0.2462], ["O", 0.8113, 0.9445, 0.4695], ["Al", 0.4911, 0.1135, 0.3287], ["Al", 0.2928, 0.3693, 0.0863], ["O", 0.6434, 0.0991, 0.3799], ["Al", 0.0305, 0.7902, 0.1277], ["Al", 0.291, 0.0428, 0.4521], ["Pr", 0.6746, 0.562, 0.3151], ["O", 0.8312, 0.7338, 0.5975], ["O", 0.555, 0.8659, 0.0813], ["O", 0.5986, 0.8843, 0.3069], ["O", 0.1345, 0.7887, 0.0134], ["Al", 0.4083, 0.5641, 0.2229], ["O", 0.4767, 0.4862, 0.3323], ["O", 0.9208, 0.7548, 0.8309], ["Al", 0.7588, 0.4523, 0.7819], ["Al", 0.0389, 0.055, 0.9294], ["O", 0.3679, 0.561, 0.8335], ["O", 0.2723, 0.1756, 0.8099], ["O", 0.3502, 0.2275, 0.0537], ["O", 0.5188, 0.6643, 0.1973], ["Al", 0.8281, 0.0384, 0.5912], ["Al", 0.1242, 0.6914, 0.6698], ["O", 0.5798, 0.4531, 0.9651], ["Al", 0.5146, 0.3463, 0.6669], ["Al", 0.9017, 0.038, 0.1337], ["O", 0.4958, 0.7493, 0.7011], ["O", 0.3831, 0.4919, 0.086], ["O", 0.5155, 0.6802, 0.9526], ["O", 0.72, 0.653, 0.0781], ["Pr", 0.9811, 0.4386, 0.5168], ["O", 0.1309, 0.3183, 0.6381], ["Pr", 0.2036, 0.4564, 0.7704], ["O", 0.1281, 0.6485, 0.8186], ["Al", 0.3701, 0.7052, 0.7765], ["Al", 0.7769, 0.6041, 0.5605], ["O", 0.8633, 0.175, 0.0544], ["Pr", 0.3888, 0.8412, 0.2396], ["O", 0.1271, 0.5054, 0.3685], ["O", 0.2751, 0.7069, 0.6547], ["O", 0.8063, 0.2666, 0.4094], ["Al", 0.4816, 0.1479, 0.0517], ["O", 0.5341, 0.0756, 0.1762], ["Al", 0.4169, 0.1283, 0.8059], ["Al", 0.8287, 0.1814, 0.9048], ["O", 0.144, 0.9704, 0.8622], ["Al", 0.5424, 0.7413, 0.5554], ["O", 0.9436, 0.1214, 0.2633], ["Al", 0.6805, 0.2133, 0.4832], ["O", 0.0904, 0.556, 0.6191], ["O", 0.3285, 0.9209, 0.5395], ["O", 0.1512, 0.0023, 0.3951], ["O", 0.3663, 0.3704, 0.6477], ["Al", 0.8178, 0.9453, 0.8726], ["O", 0.6137, 0.426, 0.747], ["O", 0.0613, 0.2823, 0.3947], ["Al", 0.9416, 0.1867, 0.3983], ["O", 0.5622, 0.3192, 0.5178], ["O", 0.1249, 0.1392, 0.0192], ["O", 0.5984, 0.2354, 0.0185], ["O", 0.5848, 0.8936, 0.5404], ["Pr", 0.5417, 0.8906, 0.8618], ["O", 0.2484, 0.1432, 0.5572], ["O", 0.0516, 0.8189, 0.6317], ["Al", 0.4565, 0.3535, 0.3998], ["O", 0.3503, 0.0426, 0.3058], ["O", 0.8631, 0.9511, 0.7173], ["Al", 0.2376, 0.8893, 0.9589], ["O", 0.4491, 0.0586, 0.9364], ["O", 0.5082, 0.248, 0.7894], ["O", 0.7291, 0.4312, 0.1601], ["Al", 0.1615, 0.6446, 0.3262], ["O", 0.9671, 0.151, 0.834], ["Pr", 0.1037, 0.0988, 0.6805], ["Al", 0.6275, 0.9546, 0.1765], ["O", 0.7174, 0.1357, 0.6034]]}, "structure_after_r2scan": {"lattice_angstrom": [[11.567, 0.127, -0.085], [0.127, 11.668, 0.336], [-0.085, 0.336, 11.503]], "sites_fractional": [["O", 0.9554, 0.1105, 0.5363], ["Al", 0.2668, 0.2944, 0.5668], ["O", 0.3398, 0.8222, 0.8715], ["O", 0.7882, 0.5453, 0.9038], ["Al", 0.8174, 0.6933, 0.9482], ["O", 0.0243, 0.9419, 0.1793], ["Pr", 0.0138, 0.8856, 0.3989], ["Pr", 0.1832, 0.0846, 0.1999], ["Al", 0.2347, 0.2167, 0.9454], ["O", 0.429, 0.7452, 0.4532], ["O", 0.6248, 0.6203, 0.5104], ["Al", 0.0449, 0.7114, 0.9189], ["O", 0.773, 0.9862, 0.1733], ["Al", 0.6046, 0.3211, 0.8865], ["O", 0.945, 0.7006, 0.04], ["Pr", 0.7233, 0.2198, 0.1944], ["Al", 0.3027, 0.7808, 0.522], ["Al", 0.7108, 0.498, 0.0332], ["O", 0.7616, 0.3184, 0.8654], ["Al", 0.4583, 0.5458, 0.9551], ["O", 0.3002, 0.3358, 0.4204], ["O", 0.1868, 0.7577, 0.4298], ["O", 0.2074, 0.3299, 0.2011], ["O", 0.2172, 0.3675, 0.9508], ["O", 0.7344, 0.8219, 0.9141], ["Al", 0.6776, 0.9445, 0.4279], ["O", 0.4522, 0.0955, 0.4776], ["O", 0.503, 0.2554, 0.291], ["Al", 0.5899, 0.7175, 0.078], ["O", 0.7301, 0.066, 0.878], ["O", 0.9305, 0.9631, 0.9813], ["Al", 0.1683, 0.3706, 0.3356], ["O", 0.8356, 0.5711, 0.4322], ["O", 0.0452, 0.7314, 0.2604], ["O", 0.4689, 0.0234, 0.719], ["O", 0.8289, 0.4886, 0.6551], ["O", 0.2798, 0.9358, 0.0978], ["Al", 0.8914, 0.8005, 0.6884], ["Al", 0.4706, 0.9809, 0.5807], ["O", 0.2911, 0.656, 0.2443], ["O", 0.8208, 0.9378, 0.4785], ["Al", 0.4943, 0.1082, 0.3266], ["Al", 0.293, 0.3666, 0.0857], ["O", 0.6484, 0.0942, 0.3796], ["Al", 0.0283, 0.8001, 0.123], ["Al", 0.2935, 0.049, 0.4541], ["Pr", 0.676, 0.5491, 0.3154], ["O", 0.7801, 0.7304, 0.6308], ["O", 0.5604, 0.8627, 0.0845], ["O", 0.609, 0.8765, 0.3132], ["O", 0.1325, 0.7908, 0.0093], ["Al", 0.4064, 0.5632, 0.2213], ["O", 0.4769, 0.4808, 0.3319], ["O", 0.9212, 0.7398, 0.8299], ["Al", 0.7583, 0.4556, 0.7829], ["Al", 0.0373, 0.0556, 0.9262], ["O", 0.3708, 0.5647, 0.8321], ["O", 0.2775, 0.184, 0.8077], ["O", 0.3475, 0.2207, 0.0596], ["O", 0.5209, 0.6605, 0.2016], ["Al", 0.8333, 0.0359, 0.5942], ["Al", 0.1149, 0.6898, 0.6709], ["O", 0.5806, 0.4533, 0.9645], ["Al", 0.5173, 0.3534, 0.6608], ["Al", 0.9049, 0.0409, 0.1366], ["O", 0.4912, 0.7536, 0.7001], ["O", 0.3815, 0.4906, 0.0876], ["O", 0.5152, 0.6815, 0.9572], ["O", 0.7219, 0.6426, 0.082], ["Pr", 0.9827, 0.446, 0.5152], ["O", 0.1334, 0.3203, 0.6355], ["Pr", 0.2149, 0.4588, 0.7629], ["O", 0.1297, 0.6426, 0.8225], ["Al", 0.366, 0.711, 0.7764], ["Al", 0.7679, 0.6051, 0.5638], ["O", 0.8622, 0.1715, 0.0521], ["Pr", 0.4, 0.8352, 0.2492], ["O", 0.1279, 0.5109, 0.3657], ["O", 0.2654, 0.7137, 0.6564], ["O", 0.7976, 0.2686, 0.4043], ["Al", 0.4834, 0.1445, 0.0512], ["O", 0.5415, 0.0698, 0.178], ["Al", 0.4222, 0.132, 0.803], ["Al", 0.8241, 0.1794, 0.9018], ["O", 0.1456, 0.979, 0.8566], ["Al", 0.5466, 0.7401, 0.5569], ["O", 0.9335, 0.1203, 0.2695], ["Al", 0.677, 0.2086, 0.4819], ["O", 0.0928, 0.5569, 0.6192], ["O", 0.3297, 0.9249, 0.5475], ["O", 0.1526, 0.0193, 0.3969], ["O", 0.3675, 0.3781, 0.639], ["Al", 0.8171, 0.945, 0.8758], ["O", 0.6123, 0.433, 0.742], ["O", 0.0496, 0.2947, 0.3929], ["Al", 0.9384, 0.193, 0.3974], ["O", 0.5614, 0.315, 0.515], ["O", 0.122, 0.1425, 0.0106], ["O", 0.5965, 0.235, 0.0185], ["O", 0.5881, 0.8921, 0.5427], ["Pr", 0.5395, 0.8881, 0.8654], ["O", 0.2565, 0.1474, 0.5598], ["O", 0.024, 0.802, 0.6142], ["Al", 0.4537, 0.3453, 0.3942], ["O", 0.3565, 0.035, 0.3066], ["O", 0.8627, 0.9452, 0.7229], ["Al", 0.2377, 0.8904, 0.9573], ["O", 0.4525, 0.0585, 0.9378], ["O", 0.5109, 0.2525, 0.7866], ["O", 0.7286, 0.4206, 0.1658], ["Al", 0.1621, 0.653, 0.3257], ["O", 0.9595, 0.1516, 0.8275], ["Pr", 0.1059, 0.1126, 0.6805], ["Al", 0.6356, 0.9468, 0.1782], ["O", 0.7179, 0.1282, 0.6043]]}, "run_times": ["r²SCAN and HSE06 on the channel's crystal in our DFT code (8 atoms): 26 s on 16 vCPUs (Intel Xeon).", "melt and quench of the insulator on the channel with PET-MAD, 10 runs (229 atoms): 848 to 2,642 s each on 16 vCPUs (AMD EPYC).", "r²SCAN relaxation of the stack in our DFT code, 10 runs (229 atoms): 116 to 246 s each on 16 vCPUs (AMD EPYC, Intel Xeon).", "melt, quench and vibrations of the glass with PET-MAD, on its energy's gradient, 6 runs (115 atoms): 2,402 to 2,588 s each on 4 vCPUs (Intel Xeon).", "r²SCAN relaxation of the glass in our DFT code, 6 runs (115 atoms): 101 to 586 s each on 16 vCPUs (AMD EPYC, Intel Xeon).", "levels of the glass in our DFT code, once with HSE06 and twice with dielectric-dependent PBE0, 6 runs (115 atoms): 175 to 391 s each on 16 vCPUs (AMD EPYC, Intel Xeon)."]}